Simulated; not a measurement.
{"subject": "A step of wet etching: the Ge–Ge bond of Ge(GeH₃)(OH)₂–GeH₃, attacked in water by OH⁻, with 4 further water molecules", "context": "The cluster is a free molecule that stands for one site of germanium, with no lattice to hold it. The etchant is met in TMAH, KOH and ammonia baths. Clusters and etchants are crossed systematically, so this needn't be a workable etch, and one step's rate isn't a film's etch rate.", "cluster_smiles": "[OH][Ge:1]([OH])([GeH3])[GeH3:2]", "etchant_smiles": "[OH-:3]", "numbered_atoms": "1 is the centre, 2 leaves it, and 3 or an atom like it attacks. Protons on N, O, S and halogens are free to move, so the names are of the starting forms.", "total_charge": -1, "method": {"search": "A learned potential (OrbMol-v2), with a correction for the solvent that we fitted to DFT, searched at random for the complexes, intermediates and saddles, with protons passing directly or by way of the other molecules. It kept only paths on which the named etchant breaks the named bond, though a water may bind the centre too, and which leave the cluster's other bonds whole. So an attack by another of the molecules, on another bond or on a capping group may be faster. Most of that search ran on a quicker network that we taught to copy the potential, which then refined the lowest. All structures are closed shells, so no path by way of radicals, or of the solid's own electrons and holes, was searched.", "structures_and_vibrations": "B3LYP-D4 in PySCF, in a C-PCM continuum of water with SMD's radii (but at least 2 Å for metals), then converged the lowest candidates, followed each saddle downhill to both its ends by relaxations in short steps, and gave the vibrations, by differences of its forces. Its basis is def2-SVP on H to F, and def2-TZVP on heavier atoms without the main groups' f functions, with diffuse functions on N, chalcogens and halogens. Every structure, vibration and energy here is from DFT or beyond. ", "energies": "Final energies are single points by PySCF, in the def2-TZVPD basis with density fitting, in SMD's continuum of water at 25 °C, with SMD18's radii for Br and I and at least 2 Å for each metal. Elements past Kr have def2's scalar-relativistic core potentials, and there is no other relativity, no spin–orbit coupling and no counterpoise correction. The second continuum is C-PCM, with 1.2 times the van der Waals radii (1.32 Å for H, and at least 2.4 Å for metals) and no surface tensions. The values in a vacuum are on the same structures. There most ions with two or more negative charges don't bind their last electrons, which only the basis holds in. CCSD(T) is a composite estimate of its basis limit in a vacuum, with ωB97M-V's solvation energy added: Hartree–Fock in quadruple zeta, MP2's correlation extrapolated from triple and quadruple zeta (both by PySCF), and Psi4's DLPNO-CCSD(T) less its local MP2 in triple zeta, with its normal cut-offs, but for a tight one on pairs and looser ones on triples. The bases are jun-cc-pV(n+d)Z for H, B to F and Al to Cl, cc-pwCVnZ for the d block, and aug-cc-pwCVnZ less its highest diffuse shell for the heavier p block, with core potentials from Cu on. The d block's outer cores and the heavier p block's d shells are correlated, and other cores are frozen. On 14 small reactions of ours, the local approximation was 0.014 eV (0.6% of their mean size) from canonical CCSD(T) on average, and at most 0.04 eV (3%), and bound every complex a little too weakly.", "charges_and_bond_orders": "Charges, Wiberg's bond orders (both in intrinsic atomic orbitals) and frontier levels are ωB97M-V's in SMD. Atoms are numbered by their lines in that point's own structure, and angles are in degrees.", "free_energies": "A free energy adds to each method's energy the zero-point and thermal terms of a rigid rotor and harmonic oscillator, with Grimme's free-rotor entropy for soft modes, at 1 mol/L. Each state is the lowest arrangement that was found for it, with no symmetry number or entropy of conformers, so values are for one bond. Changes of conformer and of hydrogen bonds, the moves of protons away from an intermediate's centre or within the reactants' and products' complexes, and a metal's uptake of water are all taken to be fast.", "barriers_and_rates": "The barrier is the largest rise in free energy along the path, from the separate reactants, their complex, or any intermediate that is reached before that rise's top. B3LYP-D4, with estimated thermal terms, judges which minima off the path are so reached. But where such a minimum seemed deep enough to raise the barrier, and its way in lay within about 30 kJ/mol of that top, ωB97M-V at 25 °C settles it for all methods. Every method's barrier is along the path that is lowest by ωB97M-V, which needn't be its own lowest. Rates are Eyring's, with no tunnelling or recrossing. The continuum is that of pure water at 25 °C at every temperature, which is a rough stand-in for a hot or concentrated bath, and its own entropy is counted in the energy. Bringing molecules together costs a gas's entropy here, so a barrier from the separate reactants probably grows too fast with temperature, by roughly 15 kJ/mol in 100 K, and these rates give no reliable activation energy."}, "known_errors": "These calculations missed their check against measurements, in every method. On 31 measured rates of molecules in water, ωB97M-V's barriers are 13 kJ/mol (17%) off on average, which is over a hundredfold in rate. It orders 49 of 53 clearly different pairs of molecules' rates rightly, but its differences are about as far off as the measured ones are large. Against 19 etch rates of Si, Ge and their compounds, each taken as one site's barrier, it's 27 kJ/mol (30%) off, and orders only 16 of 21 clear pairs rightly, so it doesn't predict selectivities. Its 22 activation energies are 30 kJ/mol (51%) too low on average. No molecule tested an oxidation, fluoride's attack on Si, or any bond of Si or Ge but Si–O, and nothing tested HfO₂, ZrO₂, a low-k film or any III–V compound but AlN. For bonds of Ge, ωB97M-V rightly makes SiGe slower than Si in TMAH, but with a barrier 40 kJ/mol (46%) too high. That of Ge in H₂O₂ is 57 (83%) too high, which wrongly makes it slower than Si there, though it really etches far faster. Water's own path also runs in such a bath, so a barrier above water's doesn't mean that this etchant slows the step. In our own tests, three new searches in place of the one, with an earlier and less thorough way of following them up, moved 102 barriers by 4 kJ/mol (6%) on average, 13 of them by over 10, and by at most 26. Converging and vibrating the structures again in a triple-zeta basis on every atom moved 21 smaller cases' barriers by 1.2 kJ/mol (1.4%) on average, and by at most 4. The forces leave out the grid's response. Adding it, on a finer grid, moved 34 structures' free energies by 0.3 kJ/mol on average (0.4% of a typical barrier), and by at most 3.", "separate_reactants": {"about": "The zero of every level is the cluster alone at 1 mol/L, and the etchant together with its waters at 1 mol/L, each in the continuum. The etchant's waters are arranged as in a further search, for forms with fewer hydrogen bonds, whose softer vibrations lower the free energy. ", "cluster": {"centre": "Ge2", "centre's_charge": 0.92, "centre's_neighbours": [{"atoms": "Ge2–Ge5", "group": "GeH₃, which leaves", "length_ang": 2.448, "bond_order": 0.93, "charge": 0.25}, {"atoms": "Ge2–O1", "group": "OH", "length_ang": 1.833, "bond_order": 0.74, "charge": -0.89, "hydrogen_bonds_accepted": 0, "angle_from_the_leaving_atom": 109}, {"atoms": "Ge2–O3", "group": "OH", "length_ang": 1.833, "bond_order": 0.74, "charge": -0.89, "hydrogen_bonds_accepted": 0, "angle_from_the_leaving_atom": 109}, {"atoms": "Ge2–Ge4", "group": "GeH₃", "length_ang": 2.439, "bond_order": 0.95, "charge": 0.28, "angle_from_the_leaving_atom": 123}], "highest_filled_eV": -9.224, "lowest_empty_eV": 0.907}, "etchant_with_its_waters": {"molecules": "OH⁻ + 4 H₂O", "highest_filled_eV": -9.997}}, "mechanism": "associative: the centre takes a new group, and the bond breaks afterwards", "lowest_path_found": [{"point": "the reactants' complex", "molecules": "Ge₃H₇O₂⁻ + 5 H₂O", "free_energy_at_25_C_kJ_per_mol": {"ωB97M-V": 11.8, "PBE0-D3(BJ)": 3.8, "r²SCAN-D4": 2.2, "LC-ωPBE-D3(BJ)": 11.8, "ωB97M-V in C-PCM": -0.2}, "energy_without_thermal_terms_by_ωB97M-V_kJ_per_mol": -57.3, "centre": "Ge2", "centre's_charge": 0.91, "centre's_neighbours": [{"atoms": "Ge2–Ge5", "group": "GeH₃, which leaves", "length_ang": 2.447, "bond_order": 0.93, "charge": 0.23}, {"atoms": "Ge2–O1", "group": "OH", "length_ang": 1.848, "bond_order": 0.7, "charge": -0.87, "hydrogen_bonds_accepted": 1, "angle_from_the_leaving_atom": 103}, {"atoms": "Ge2–O3", "group": "O", "length_ang": 1.771, "bond_order": 0.89, "charge": -0.96, "hydrogen_bonds_accepted": 3, "angle_from_the_leaving_atom": 111}, {"atoms": "Ge2–Ge4", "group": "GeH₃", "length_ang": 2.452, "bond_order": 0.92, "charge": 0.22, "angle_from_the_leaving_atom": 117}]}, {"point": "saddle 1", "what": "Between the two ends of its descents, Ge2–O7 forms and H22 moves from O7 to O8.", "unstable_mode_per_cm": "869i", "that_mode_mostly_changes": ["O7–H22", "O8–H22"], "free_energy_at_25_C_kJ_per_mol": {"ωB97M-V": 36.5, "PBE0-D3(BJ)": 34.7, "r²SCAN-D4": 28.6, "LC-ωPBE-D3(BJ)": 39.3, "ωB97M-V in C-PCM": 26.8}, "energy_without_thermal_terms_by_ωB97M-V_kJ_per_mol": -25.0, "centre": "Ge2", "centre's_charge": 0.92, "centre's_neighbours": [{"atoms": "Ge2–Ge5", "group": "GeH₃, which leaves", "length_ang": 2.437, "bond_order": 0.94, "charge": 0.26}, {"atoms": "Ge2–O1", "group": "OH", "length_ang": 1.827, "bond_order": 0.73, "charge": -0.86, "hydrogen_bonds_accepted": 1, "angle_from_the_leaving_atom": 112}, {"atoms": "Ge2–O3", "group": "OH", "length_ang": 1.856, "bond_order": 0.69, "charge": -0.91, "hydrogen_bonds_accepted": 0, "angle_from_the_leaving_atom": 100}, {"atoms": "Ge2–Ge4", "group": "GeH₃", "length_ang": 2.442, "bond_order": 0.93, "charge": 0.25, "angle_from_the_leaving_atom": 123}, {"atoms": "Ge2–O7", "group": "OH", "length_ang": 2.813, "bond_order": 0.09, "charge": -0.86, "hydrogen_bonds_accepted": 2, "angle_from_the_leaving_atom": 75}], "other_changing_bonds": [{"atoms": "O7–H22", "length_ang": 1.217, "bond_order": 0.43}, {"atoms": "O8–H22", "length_ang": 1.209, "bond_order": 0.44}]}, {"point": "intermediate 1", "what": "an adduct", "molecules": "Ge₃H₉O₃⁻ + 4 H₂O", "free_energy_at_25_C_kJ_per_mol": {"ωB97M-V": 31.8, "PBE0-D3(BJ)": 33.6, "r²SCAN-D4": 27.6, "LC-ωPBE-D3(BJ)": 39.2, "ωB97M-V in C-PCM": 13.2}, "energy_without_thermal_terms_by_ωB97M-V_kJ_per_mol": -46.6, "centre": "Ge2", "centre's_charge": 0.95, "centre's_neighbours": [{"atoms": "Ge2–Ge5", "group": "GeH₃, which leaves", "length_ang": 2.45, "bond_order": 0.91, "charge": 0.21}, {"atoms": "Ge2–O1", "group": "OH", "length_ang": 1.858, "bond_order": 0.67, "charge": -0.85, "hydrogen_bonds_accepted": 1, "angle_from_the_leaving_atom": 120}, {"atoms": "Ge2–O3", "group": "OH", "length_ang": 2.029, "bond_order": 0.45, "charge": -0.92, "hydrogen_bonds_accepted": 1, "angle_from_the_leaving_atom": 93}, {"atoms": "Ge2–Ge4", "group": "GeH₃", "length_ang": 2.449, "bond_order": 0.92, "charge": 0.22, "angle_from_the_leaving_atom": 123}, {"atoms": "Ge2–O8", "group": "OH", "length_ang": 1.998, "bond_order": 0.49, "charge": -0.9, "hydrogen_bonds_accepted": 1, "angle_from_the_leaving_atom": 90}]}, {"point": "saddle 2", "what": "Between the two ends of its descents, Ge2–Ge5 breaks.", "unstable_mode_per_cm": "60i", "that_mode_mostly_changes": ["Ge2–Ge5"], "free_energy_at_25_C_kJ_per_mol": {"ωB97M-V": 60.6, "PBE0-D3(BJ)": 62.7, "r²SCAN-D4": 59.2, "LC-ωPBE-D3(BJ)": 82.3, "ωB97M-V in C-PCM": 40.2}, "energy_without_thermal_terms_by_ωB97M-V_kJ_per_mol": -14.2, "centre": "Ge2", "centre's_charge": 1.28, "centre's_neighbours": [{"atoms": "Ge2–Ge5", "group": "GeH₃, which leaves", "length_ang": 3.336, "bond_order": 0.19, "charge": -0.37}, {"atoms": "Ge2–O1", "group": "OH", "length_ang": 1.836, "bond_order": 0.68, "charge": -0.85, "hydrogen_bonds_accepted": 1, "angle_from_the_leaving_atom": 170}, {"atoms": "Ge2–O3", "group": "OH", "length_ang": 1.818, "bond_order": 0.72, "charge": -0.84, "hydrogen_bonds_accepted": 1, "angle_from_the_leaving_atom": 79}, {"atoms": "Ge2–Ge4", "group": "GeH₃", "length_ang": 2.434, "bond_order": 0.91, "charge": 0.28, "angle_from_the_leaving_atom": 80}, {"atoms": "Ge2–O8", "group": "OH", "length_ang": 1.826, "bond_order": 0.7, "charge": -0.84, "hydrogen_bonds_accepted": 1, "angle_from_the_leaving_atom": 80}]}, {"point": "intermediate 2", "what": "an intermediate with the bond broken and a new group on the centre", "molecules": "Ge₂H₆O₃ + GeH₃⁻ + 4 H₂O", "free_energy_at_25_C_kJ_per_mol": {"ωB97M-V": 50.4, "PBE0-D3(BJ)": 52.0, "r²SCAN-D4": 48.5, "LC-ωPBE-D3(BJ)": 71.0, "ωB97M-V in C-PCM": 36.8}, "energy_without_thermal_terms_by_ωB97M-V_kJ_per_mol": -25.4, "centre": "Ge2", "centre's_charge": 1.34, "centre's_neighbours": [{"atoms": "Ge2–Ge5", "group": "GeH₃, which leaves", "length_ang": 4.211, "bond_order": 0, "charge": -0.38}, {"atoms": "Ge2–O1", "group": "OH", "length_ang": 1.807, "bond_order": 0.75, "charge": -0.88, "hydrogen_bonds_accepted": 0, "angle_from_the_leaving_atom": 146}, {"atoms": "Ge2–O3", "group": "OH", "length_ang": 1.804, "bond_order": 0.75, "charge": -0.85, "hydrogen_bonds_accepted": 1, "angle_from_the_leaving_atom": 50}, {"atoms": "Ge2–Ge4", "group": "GeH₃", "length_ang": 2.435, "bond_order": 0.92, "charge": 0.27, "angle_from_the_leaving_atom": 76}, {"atoms": "Ge2–O10", "group": "OH", "length_ang": 1.808, "bond_order": 0.75, "charge": -0.86, "hydrogen_bonds_accepted": 1, "angle_from_the_leaving_atom": 96}]}, {"point": "saddle 3", "what": "Between the two ends of its descents, H19 moves from O6 to Ge5.", "unstable_mode_per_cm": "1401i", "that_mode_mostly_changes": ["O6–H19", "Ge5–H19"], "free_energy_at_25_C_kJ_per_mol": {"ωB97M-V": 74.5, "PBE0-D3(BJ)": 70.5, "r²SCAN-D4": 57.1, "LC-ωPBE-D3(BJ)": 85.2, "ωB97M-V in C-PCM": 54.4}, "energy_without_thermal_terms_by_ωB97M-V_kJ_per_mol": 11.6, "centre": "Ge2", "centre's_charge": 1.31, "centre's_neighbours": [{"atoms": "Ge2–Ge5", "group": "GeH₄, which leaves", "length_ang": 4.137, "bond_order": 0, "charge": -0.08}, {"atoms": "Ge2–O1", "group": "OH", "length_ang": 1.808, "bond_order": 0.77, "charge": -0.91, "hydrogen_bonds_accepted": 0, "angle_from_the_leaving_atom": 130}, {"atoms": "Ge2–O3", "group": "OH", "length_ang": 1.835, "bond_order": 0.68, "charge": -0.86, "hydrogen_bonds_accepted": 1, "angle_from_the_leaving_atom": 119}, {"atoms": "Ge2–Ge4", "group": "GeH₃", "length_ang": 2.434, "bond_order": 0.92, "charge": 0.25, "angle_from_the_leaving_atom": 73}, {"atoms": "Ge2–O6", "group": "O", "length_ang": 1.769, "bond_order": 0.85, "charge": -0.9, "hydrogen_bonds_accepted": 3, "angle_from_the_leaving_atom": 43}], "other_changing_bonds": [{"atoms": "Ge5–H19", "length_ang": 1.803, "bond_order": 0.6}, {"atoms": "O6–H19", "length_ang": 1.294, "bond_order": 0.34}]}, {"point": "the products' complex", "molecules": "Ge₂H₅O₃⁻ + GeH₄ + 4 H₂O", "free_energy_at_25_C_kJ_per_mol": {"ωB97M-V": 5.3, "PBE0-D3(BJ)": 14.0, "r²SCAN-D4": 0.9, "LC-ωPBE-D3(BJ)": 11.7, "ωB97M-V in C-PCM": 0.2}, "energy_without_thermal_terms_by_ωB97M-V_kJ_per_mol": -65.4, "centre": "Ge2", "centre's_charge": 1.3, "centre's_neighbours": [{"atoms": "Ge2–Ge5", "group": "GeH₄, which leaves", "length_ang": 4.171, "bond_order": 0, "charge": 0.39}, {"atoms": "Ge2–O1", "group": "OH", "length_ang": 1.816, "bond_order": 0.74, "charge": -0.92, "hydrogen_bonds_accepted": 0}, {"atoms": "Ge2–O3", "group": "OH", "length_ang": 1.851, "bond_order": 0.65, "charge": -0.87, "hydrogen_bonds_accepted": 1}, {"atoms": "Ge2–Ge4", "group": "GeH₃", "length_ang": 2.441, "bond_order": 0.9, "charge": 0.23}, {"atoms": "Ge2–O6", "group": "O", "length_ang": 1.74, "bond_order": 0.97, "charge": -1.03, "hydrogen_bonds_accepted": 2}], "imaginary_modes_counted_as_real_per_cm": ["21i"]}], "barrier": {"at_25_C_kJ_per_mol": {"ωB97M-V": 74.5, "PBE0-D3(BJ)": 70.5, "r²SCAN-D4": 59.2, "LC-ωPBE-D3(BJ)": 85.2, "ωB97M-V in C-PCM": 54.5}, "range_over_the_methods_kJ_per_mol": 30.7, "that_range_as_percent_of_ωB97M-V's_barrier": 41, "by_ωB97M-V_it_runs": "from the separate reactants to saddle 3", "its_parts_by_ωB97M-V_kJ_per_mol": {"energy_in_a_vacuum": -89.6, "the_continuum": 101.2, "zero_point_energy": 2.2, "thermal_enthalpy": -5.2, "minus_T_times_entropy": 66.0}, "the_same_rise_by_the_structures'_B3LYP-D4_kJ_per_mol": 77.1}, "rates": [{"celsius": 25, "barrier_by_ωB97M-V_kJ_per_mol": 74.5, "log10_of_the_rate_per_second_with_1_mol_per_L_of_etchant": {"ωB97M-V": -0.3, "PBE0-D3(BJ)": 0.5, "r²SCAN-D4": 2.4, "LC-ωPBE-D3(BJ)": -2.1, "ωB97M-V in C-PCM": 3.2}, "log10_of_the_dilute_rate_constant_from_the_separate_reactants_by_ωB97M-V_L_per_mol_s": -0.3}, {"celsius": 80, "barrier_by_ωB97M-V_kJ_per_mol": 86.4, "log10_of_the_rate_per_second_with_1_mol_per_L_of_etchant": {"ωB97M-V": 0.1, "PBE0-D3(BJ)": 0.7, "r²SCAN-D4": 2.4, "LC-ωPBE-D3(BJ)": -1.5, "ωB97M-V in C-PCM": 3.1}}], "net_reaction": {"about": "That bond's reaction with the neutral reagent, between separate molecules in the continuum with no explicit water, each at 1 mol/L but for water, which is pure. Against eight measured equilibria, ωB97M-V's net reactions are 28 kJ/mol (109%) too favourable for the four in which HF replaces a borate's OH, and 6 (47%) off on average for the rest.", "smiles": "O + [OH][Ge]([OH])([GeH3])[GeH3] >> [GeH4] + [OH][Ge]([OH])([OH])[GeH3]", "free_energy_at_25_C_kJ_per_mol": {"ωB97M-V": -26.6, "PBE0-D3(BJ)": -15.2, "r²SCAN-D4": -27.3, "LC-ωPBE-D3(BJ)": -22.6, "CCSD(T)": -22.3, "ωB97M-V in C-PCM": -28.3}, "energy_without_thermal_terms_by_ωB97M-V_kJ_per_mol": -6.7}, "starts_in_the_search": 9163, "series": ["Ge–GeH₃, with OH or GeH₃ on the centre, in which what changes is the number of GeH₃ groups on the centre", "Ge(GeH₃)–GeH₃, with H or OH on the centre, in which what changes is the number of OH groups on the centre", "Ge(GeH₃)–GeH₃, with OH or F on the centre, in which what changes is the number of F groups on the centre", "M(OH)₂ with two M′H₃ groups, one of which leaves, in which what changes is the elements M and M′", "Ge(GeH₃)(OH)₂–GeH₃ with each etchant"], "structures_ang": {"the separate cluster": ["O -1.349 -1.132 1.211", "Ge -0.415 0.057 0.174", "O -1.645 1.314 -0.341", "Ge 1.050 1.229 1.732", "Ge 0.430 -1.097 -1.813", "H -1.805 -1.797 0.670", "H -2.152 1.022 -1.116", "H 0.211 1.858 2.860", "H 2.054 0.228 2.332", "H 1.812 2.332 0.977", "H 1.154 -0.086 -2.721", "H 1.410 -2.206 -1.389", "H -0.755 -1.722 -2.577"], "the reactants' complex": ["O -0.996 0.802 1.434", "Ge -0.862 -0.141 -0.150", "O 0.813 -0.005 -0.711", "Ge -1.354 -2.492 0.341", "Ge -2.401 1.039 -1.642", "O 1.519 2.421 -1.315", "O 0.770 -0.433 3.201", "O 1.417 -1.980 -2.375", "O 0.049 3.324 0.905", "O 2.466 -0.829 1.119", "H -0.415 0.393 2.119", "H 1.190 0.198 3.805", "H -0.387 -3.035 1.415", "H -2.800 -2.683 0.849", "H -1.179 -3.346 -0.934", "H -2.438 0.336 -3.015", "H -3.835 1.053 -1.071", "H -1.945 2.497 -1.857", "H 1.078 2.643 -2.148", "H 1.450 -0.607 2.497", "H 1.242 1.461 -1.117", "H 1.178 -1.223 -1.755", "H 0.759 -2.663 -2.177", "H 0.577 3.106 0.104", "H -0.347 2.456 1.153", "H 1.831 -0.522 0.382", "H 2.620 -1.769 0.945"], "saddle 1": ["O -1.505 0.650 -0.021", "Ge -0.128 1.029 -1.161", "O -0.937 2.377 -2.148", "Ge 0.301 -0.806 -2.713", "Ge 1.650 2.289 -0.070", "O 0.473 -0.311 3.010", "O 1.186 -0.846 0.474", "O 0.306 -3.101 0.352", "O -2.069 -1.977 0.442", "O -1.399 1.784 2.424", "H -1.655 -0.320 0.132", "H -1.634 2.023 -2.722", "H -0.065 -0.360 -4.147", "H 1.793 -1.188 -2.687", "H -0.545 -2.041 -2.354", "H 1.675 3.739 -0.603", "H 3.011 1.635 -0.378", "H 1.445 2.329 1.454", "H 0.777 -0.497 2.077", "H 2.137 -0.847 0.294", "H -0.171 0.419 2.905", "H 0.793 -1.994 0.380", "H 0.423 -3.427 -0.552", "H -2.388 -2.067 1.352", "H -1.184 -2.467 0.421", "H -1.456 1.410 1.503", "H -0.834 2.566 2.333"], "intermediate 1": ["O 0.954 1.100 0.929", "Ge -0.430 1.020 -0.308", "O 1.070 1.174 -1.665", "Ge -1.469 3.150 -0.929", "Ge -1.170 -1.148 -1.176", "O 2.654 -2.562 0.420", "O 2.405 -1.088 -1.946", "O -1.661 0.801 1.251", "O -1.564 -1.549 2.465", "O 1.206 -1.198 2.373", "H 1.776 1.268 0.442", "H 0.707 1.415 -2.530", "H -2.975 2.954 -1.218", "H -1.356 4.154 0.242", "H -0.831 3.804 -2.176", "H -0.395 -2.315 -0.530", "H -0.947 -1.228 -2.703", "H -2.674 -1.384 -0.908", "H 2.536 -2.016 -0.390", "H 1.868 -1.632 -2.542", "H 1.889 -0.227 -1.855", "H -1.513 1.503 1.904", "H 2.107 -2.117 1.109", "H -1.644 -0.642 2.033", "H -1.953 -1.446 3.345", "H 0.262 -1.453 2.480", "H 1.150 -0.339 1.883"], "saddle 2": ["O -0.141 1.914 0.321", "Ge -1.148 0.383 0.196", "O -0.391 -0.360 1.672", "Ge -3.503 0.997 0.147", "Ge -2.512 -2.660 0.124", "O 3.519 1.394 -1.744", "O 2.298 -0.962 -1.090", "O -0.385 -0.281 -1.325", "O 2.558 2.223 0.764", "O 2.396 -0.427 1.662", "H -0.507 2.632 -0.218", "H -0.781 -1.246 1.780", "H -3.641 2.531 0.052", "H -4.132 0.320 -1.079", "H -4.137 0.476 1.445", "H -4.084 -2.886 0.266", "H -2.087 -3.957 0.954", "H -2.383 -3.350 -1.311", "H 3.126 0.497 -1.580", "H 1.347 -0.737 -1.220", "H 2.412 -0.892 -0.113", "H -0.841 -1.103 -1.576", "H 4.475 1.244 -1.801", "H 2.967 2.032 -0.110", "H 1.588 2.156 0.593", "H 2.572 0.520 1.455", "H 1.414 -0.458 1.736"], "intermediate 2": ["O -1.393 -1.013 -2.968", "Ge -0.379 -1.080 -1.474", "O -1.625 -0.484 -0.315", "Ge 0.677 -3.198 -0.901", "Ge -0.384 -1.080 2.737", "O -0.160 2.629 -2.245", "O -1.683 2.280 -0.029", "O 2.126 0.767 0.741", "O 0.295 2.476 1.919", "O 0.899 0.185 -1.657", "H -0.901 -1.303 -3.753", "H -1.369 -0.736 0.619", "H -0.404 -4.123 -0.326", "H 1.767 -2.908 0.139", "H 1.284 -3.795 -2.181", "H 1.220 -1.125 2.621", "H -0.384 0.242 3.652", "H -0.436 -2.087 3.980", "H -0.734 2.617 -3.026", "H -0.779 2.596 -1.466", "H -1.737 1.301 -0.135", "H 1.712 0.535 -0.126", "H 1.914 0.012 1.322", "H -0.023 1.906 2.641", "H -1.016 2.400 0.689", "H 0.988 1.922 1.482", "H 0.525 1.063 -1.939"], "saddle 3": ["O -1.145 0.824 -2.071", "Ge -1.066 0.719 -0.268", "O -2.253 -0.601 0.196", "Ge -1.651 2.885 0.676", "Ge 1.972 1.740 2.349", "O 0.492 0.041 0.224", "O -0.146 -1.593 -3.046", "O -1.322 -2.974 -0.918", "O 2.147 -0.634 -1.785", "O 0.832 -2.556 0.809", "H -0.835 -0.018 -2.489", "H -3.170 -0.335 0.022", "H -3.074 3.261 0.230", "H -0.645 3.933 0.176", "H -1.587 2.779 2.208", "H 1.340 1.799 3.789", "H 3.459 1.369 2.708", "H 2.128 3.277 2.048", "H 1.109 0.752 1.112", "H -0.559 -2.156 -2.349", "H 0.739 -1.364 -2.679", "H -1.800 -2.186 -0.571", "H -0.540 -3.015 -0.321", "H 2.737 -1.309 -1.419", "H 1.572 -0.352 -1.020", "H 0.576 -2.706 1.731", "H 0.688 -1.581 0.655"], "the products' complex": ["O -0.601 1.048 -2.395", "Ge -0.556 0.949 -0.582", "O 1.241 1.303 -0.313", "Ge -1.889 2.794 0.300", "Ge 0.207 0.548 3.499", "O -0.923 -0.658 -0.025", "O -1.330 -2.483 -1.847", "O 2.567 -0.973 -1.186", "O 1.005 -2.258 0.717", "O 0.728 -1.287 -3.278", "H -0.132 0.275 -2.791", "H 1.445 1.364 0.635", "H -1.066 3.566 1.347", "H -3.167 2.246 0.960", "H -2.277 3.751 -0.844", "H 0.282 1.057 4.951", "H 0.349 -0.983 3.486", "H 1.358 1.175 2.692", "H -1.138 0.954 2.878", "H -1.232 -1.755 -1.146", "H -2.186 -2.318 -2.269", "H 2.143 -1.553 -0.511", "H 2.216 -0.086 -0.933", "H 1.253 -2.016 1.621", "H 0.261 -1.615 0.471", "H 0.011 -1.813 -2.850", "H 1.431 -1.231 -2.588"]}, "run_times": ["search by a learned potential (OrbMol-v2) plus a model of solvation (27 atoms): 911 s on 32 vCPUs (AMD EPYC).", "convergence of saddles, with the descents to their ends, by B3LYP-D4 in C-PCM water, in PySCF, 3 runs (27 atoms): 879 to 1,148 s each on 8 vCPUs (AMD EPYC).", "relaxation of the lowest candidates by B3LYP-D4 in C-PCM water, in PySCF, 4 runs (27 atoms): 508 to 831 s each on 8 vCPUs (AMD EPYC, Intel Xeon).", "vibrations by B3LYP-D4 in C-PCM water, in PySCF, 7 runs (27 atoms): 659 to 1,030 s each on 32 vCPUs (AMD EPYC, Intel Xeon).", "search by a learned potential (OrbMol-v2) plus a model of solvation, 3 runs (11 to 14 atoms): 85 to 384 s each on 16 vCPUs (AMD EPYC, Intel Xeon).", "relaxation of the lowest candidates by B3LYP-D4 in C-PCM water, in PySCF, 5 runs (3 to 14 atoms): 17 to 264 s each on 4 vCPUs (AMD EPYC).", "vibrations by B3LYP-D4 in C-PCM water, in PySCF (13 atoms): 180 s on 16 vCPUs (Intel Xeon).", "search by a learned potential (OrbMol-v2) plus a model of solvation, with no result as it stopped with an error: 64 s on 16 vCPUs (AMD EPYC).", "vibrations by B3LYP-D4 in C-PCM water, in PySCF, 4 runs (3 to 14 atoms): 7 to 258 s each on 4 vCPUs (AMD EPYC, Intel Xeon).", "search by a learned potential (OrbMol-v2) plus a model of solvation, 2 runs (3 to 5 atoms): 10 to 15 s each on 4 vCPUs (AMD EPYC).", "def2-TZVPD single points in PySCF, in four functionals in SMD water, and in ωB97M-V also in C-PCM and a vacuum, 7 runs (27 atoms): 606 to 833 s each on 8 vCPUs (AMD EPYC, Intel Xeon).", "def2-TZVPD single points in PySCF, in four functionals in SMD water, and in ωB97M-V also in C-PCM and a vacuum, 5 runs (3 to 14 atoms): 18 to 161 s each on 4 vCPUs (AMD EPYC)."]}